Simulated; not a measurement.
{"layers_of": "P", "formula": "P", "series": "Only the coverage changes.", "face": "Ru(0001)", "about": "Part of a network of reactions for the thermal atomic layer deposition of Ru on itself. The slab was cut from the crystal at rev-vdW-DF2's lattice (a = 2.711, c = 4.276 Å), and is 6.4 Å thick, with its lowest 50% of atoms held. In rev-vdW-DF2's tests of this slab with Cl, CO and an adatom, a finer k-mesh than the energies' moved an energy of adsorption by up to 0.01 eV (0.5%), a wider cell (where the site was the same) by 0.01 eV (0.6%), and more held layers by 0.07 eV (3.3%), where the percentages are of those energies' mean size.", "method": "Plane-wave PAW DFT in our DFT code. rev-vdW-DF2 made the structures and vibrations, from starts that learned potentials proposed, and r²SCAN+rVV10, optB88-vdW and RPBE are single points on those structures. optB88-vdW is close kin to rev-vdW-DF2, so their agreement shows little. RPBE has no dispersion, so it binds large fragments too weakly, to the slab and to each other. A star marks what is adsorbed. Energies are electronic, with no zero-point energy unless they say so. PET-MAD ran with D3 dispersion. The slab is Ru64, with its lowest 32 atoms held, in a cell of 1.02 nm² by 22.5 Å, with a dipole correction. Its k-mesh is 2×2 shifted for structures and 3×3 shifted for energies, which are extrapolated from a Gaussian smearing of 0.2 eV. Each energy had a search for lower electronic states. rev-vdW-DF2's also tested for a magnet, and the other methods have spin only where it found one. Each layer is the lowest that was found with every copy whole and touching the slab, and with no atom of the slab over about 1.8 Å from its site. It has to repeat with the cell, so an order that doesn't fit is missed. Copies may not come within bonding distance, of about 1.25 single bonds, except by metal, Si or B atoms, or as bare P. Nothing here tests a layer against breaking up, or against a compound of the film.", "known_errors": ["Against 9 binding energies of H, O and small molecules on Ru, Rh and Ir, derived from measurements, the mean absolute error was 0.33 eV (29% of the mean size) in rev-vdW-DF2, 0.49 (43%) in r²SCAN+rVV10, 0.33 (29%) in optB88-vdW and 0.29 (25%) in RPBE. In rev-vdW-DF2, all of them were too strong. RPBE's error is mostly that of NH₃ and two alkanes, which it binds too weakly or not at all. In rev-vdW-DF2, 7 differences between them of over 0.2 eV (0.61 on average) were 25% off, and 100% had the right sign. So rev-vdW-DF2 missed our pass mark (0.2 eV and 25%, with differences under 50% off and 85% right in sign). Trends between faces are barely tested. No measured case had a halogen, a precursor or a large ligand, or was on Mo or a compound.", "Against the 7 densest layers seen in vacuum on Ru and Rh, the mean absolute error was 0.10 of a layer (17% of the mean size) in rev-vdW-DF2, 0.14 (23%) in r²SCAN+rVV10, 0.10 (17%) in optB88-vdW and 0.08 (14%) in RPBE. Ours end where one more molecule binds by under 30 kT, partly at assumed temperatures, and Cl's and Br's were 56% and 31% too dense in rev-vdW-DF2, though slow sticking may limit the measured ones. Against 2 measured falls of binding with coverage on Ru, the mean absolute error was 0.18 eV (41% of the mean size) in rev-vdW-DF2, 0.15 (34%) in r²SCAN+rVV10, 0.18 (40%) in optB88-vdW and 0.07 (16%) in RPBE. So rev-vdW-DF2 met our pass mark (20% in the layers, and 0.2 eV and 50% in the falls). No measured case was of a large ligand, or on Mo or a compound.", "For 42 random fragments and faces, a search twice as long from another seed differed by 0.010 eV a copy on average over 216 counts (4% of their mean change with coverage), and 0.24 at worst, where no atom of the slab had moved by over 0.8 Å. Where one had, it was 0.037 eV a copy on average over 69 counts (11% of their mean change with coverage), and 0.23 at worst.", "In 54 random cases with no spin in the narrower cells, VASP's r²SCAN+rVV10 gave the changes in a copy's mean energy with coverage within 0.011 eV of this program's on average (2.4% of their mean size), and 0.05 eV at worst."], "search": "At each count the learned potential PET-MAD began 64 to 96 relaxations, of ordered and random arrangements and of changes to the lowest. Another learned potential also ranked the lowest, with short anneals. DFT relaxed up to 4 of each count, and a lower one may exist.", "reaction": "PH3(g) → P* + 1.5 H2(g)", "how_to_read": "A further copy's energy is the mean for those added since the row before. Structures have z from the clean slab's highest atom. Only the last listed copy vibrates, with everything else still, and it needn't be a typical one.", "clean_face_in_rev-vdW-DF2": {"sides_Å": [[10.84, 0.0], [-5.42, 9.39]], "repeats_of_its_smallest_cell": 16, "work_function_eV": 5.3, "highest_atoms_Å": "Ru 0.01 1.56 -2.06; Ru -1.35 3.91 -2.06; Ru -2.70 6.26 -2.06; Ru -4.06 8.60 -2.06; Ru 2.72 1.56 -2.06; Ru 1.36 3.91 -2.06; Ru 0.01 6.26 -2.06; Ru -1.35 8.60 -2.06; Ru 5.43 1.56 -2.06; Ru 4.07 3.91 -2.06; Ru 2.72 6.26 -2.06; Ru 1.36 8.60 -2.06; Ru 8.14 1.56 -2.06; Ru 6.78 3.91 -2.06; Ru 5.43 6.26 -2.06; Ru 4.07 8.60 -2.06; Ru 1.36 0.78 0.00; Ru 0.00 3.13 0.00; Ru -1.35 5.48 0.00; Ru -2.71 7.82 0.00; Ru 4.07 0.78 0.00; Ru 2.71 3.13 0.00; Ru 1.36 5.48 0.00; Ru 0.00 7.82 0.00; Ru 6.78 0.78 0.00; Ru 5.42 3.13 0.00; Ru 4.07 5.48 0.00; Ru 2.71 7.82 0.00; Ru 9.49 0.78 0.00; Ru 8.13 3.13 0.00; Ru 6.78 5.48 0.00; Ru 5.42 7.82 0.00"}, "layers": [{"copies": 1, "per_nm²": 1.0, "each_further_copy_eV": {"rev-vdW-DF2": -2.26, "r²SCAN+rVV10": -2.41, "optB88-vdW": -2.18, "RPBE": -1.78, "range": "0.63 eV, 29% of their mean size (0.23 eV without RPBE)", "signs": "agree"}, "in_rev-vdW-DF2": {"copies_by_their_bonds": {"P to 3 Ru": 1}, "bonds_to_the_slab_Å": {"P–Ru": "2.30"}, "mean_bader_charge_e": -0.14, "work_function_eV": 5.31, "largest_move_of_a_slab_atom_Å": 0.14, "the_last_copy's_wavenumbers_cm-1": "228 231 335", "structure_Å": "P 2.71 1.56 1.63"}}, {"copies": 4, "per_nm²": 3.9, "each_further_copy_eV": {"rev-vdW-DF2": -2.16, "r²SCAN+rVV10": -2.27, "optB88-vdW": -2.08, "RPBE": -1.68, "range": "0.59 eV, 29% of their mean size (0.19 eV without RPBE)", "signs": "agree"}, "mean_of_all_copies_eV": {"rev-vdW-DF2": -2.18, "r²SCAN+rVV10": -2.3, "optB88-vdW": -2.1, "RPBE": -1.7}, "in_rev-vdW-DF2": {"copies_by_their_bonds": {"P to 3 Ru": 4}, "bonds_to_the_slab_Å": {"P–Ru": "2.32 to 2.33"}, "to_the_nearest_other_copy_Å": "5.42", "mean_bader_charge_e": -0.15, "work_function_eV": 5.4, "largest_move_of_a_slab_atom_Å": 0.11, "the_last_copy's_wavenumbers_cm-1": "209 211 339", "structure_Å": "P 8.13 1.57 1.69; P 2.71 1.56 1.69; P 0.00 6.26 1.69; P 5.42 6.26 1.69"}}, {"copies": 6, "per_nm²": 5.9, "each_further_copy_eV": {"rev-vdW-DF2": -1.77, "r²SCAN+rVV10": -1.76, "optB88-vdW": -1.67, "RPBE": -1.24, "range": "0.53 eV, 33% of their mean size (0.10 eV without RPBE)", "signs": "agree"}, "mean_of_all_copies_eV": {"rev-vdW-DF2": -2.05, "r²SCAN+rVV10": -2.12, "optB88-vdW": -1.96, "RPBE": -1.55}, "in_rev-vdW-DF2": {"copies_by_their_bonds": {"P to 3 Ru": 6}, "bonds_to_the_slab_Å": {"P–Ru": "2.27 to 2.39"}, "to_the_nearest_other_copy_Å": "3.03 to 3.39", "mean_bader_charge_e": -0.06, "work_function_eV": 5.46, "largest_move_of_a_slab_atom_Å": 0.16, "the_last_copy's_wavenumbers_cm-1": "194 235 343", "structure_Å": "P -2.57 9.30 1.83; P -0.08 1.62 1.71; P 5.27 6.36 1.74; P 1.51 8.72 1.75; P -0.02 6.04 1.75; P 6.79 3.74 1.73"}}, {"copies": 8, "per_nm²": 7.9, "each_further_copy_eV": {"rev-vdW-DF2": -1.89, "r²SCAN+rVV10": -1.89, "optB88-vdW": -1.8, "RPBE": -1.36, "range": "0.53 eV, 31% of their mean size (0.09 eV without RPBE)", "signs": "agree"}, "mean_of_all_copies_eV": {"rev-vdW-DF2": -2.01, "r²SCAN+rVV10": -2.07, "optB88-vdW": -1.92, "RPBE": -1.5}, "in_rev-vdW-DF2": {"copies_by_their_bonds": {"P to 3 Ru": 8}, "bonds_to_the_slab_Å": {"P–Ru": "2.27 to 2.36"}, "to_the_nearest_other_copy_Å": "3.24", "mean_bader_charge_e": -0.03, "work_function_eV": 5.54, "largest_move_of_a_slab_atom_Å": 0.12, "the_last_copy's_wavenumbers_cm-1": "198 200 368", "structure_Å": "P -2.71 9.29 1.85; P 0.00 1.68 1.78; P 5.42 6.37 1.78; P 5.42 1.68 1.78; P 2.71 9.29 1.85; P 2.71 4.59 1.85; P 0.00 6.37 1.78; P 8.13 4.59 1.85"}}, {"copies": 10, "per_nm²": 9.8, "each_further_copy_eV": {"rev-vdW-DF2": -1.33, "r²SCAN+rVV10": -1.28, "optB88-vdW": -1.13, "RPBE": -0.79, "range": "0.54 eV, 48% of their mean size (0.20 eV without RPBE)", "signs": "agree"}, "mean_of_all_copies_eV": {"rev-vdW-DF2": -1.87, "r²SCAN+rVV10": -1.91, "optB88-vdW": -1.76, "RPBE": -1.36}, "in_rev-vdW-DF2": {"copies_by_their_bonds": {"P to 3 Ru": 10}, "bonds_to_the_slab_Å": {"P–Ru": "2.28 to 2.42"}, "to_the_nearest_other_copy_Å": "2.60 to 2.92", "contacts_of_bonding_length_between_copies": {"P–P": 4}, "mean_bader_charge_e": -0.01, "work_function_eV": 5.52, "largest_move_of_a_slab_atom_Å": 0.29, "the_last_copy's_wavenumbers_cm-1": "192 227 345", "structure_Å": "P -1.58 8.70 1.86; P 1.33 2.16 1.86; P 4.13 8.75 1.81; P 5.47 4.70 1.85; P 5.43 1.67 1.83; P 1.54 8.68 1.90; P 2.72 4.74 1.88; P -4.03 7.04 1.85; P -0.03 6.08 1.89; P 9.34 3.78 1.81"}}, {"copies": 12, "per_nm²": 11.8, "each_further_copy_eV": {"rev-vdW-DF2": -0.93, "r²SCAN+rVV10": -0.9, "optB88-vdW": -0.72, "RPBE": -0.38, "range": "0.55 eV, 75% of their mean size (0.21 eV without RPBE)", "signs": "agree"}, "mean_of_all_copies_eV": {"rev-vdW-DF2": -1.71, "r²SCAN+rVV10": -1.74, "optB88-vdW": -1.59, "RPBE": -1.19}, "in_rev-vdW-DF2": {"copies_by_their_bonds": {"P to 3 Ru": 12}, "bonds_to_the_slab_Å": {"P–Ru": "2.31 to 2.41"}, "to_the_nearest_other_copy_Å": "2.43 to 2.85", "contacts_of_bonding_length_between_copies": {"P–P": 7}, "mean_bader_charge_e": 0.01, "work_function_eV": 5.42, "largest_move_of_a_slab_atom_Å": 0.3, "the_last_copy's_wavenumbers_cm-1": "223 256 335", "structure_Å": "P 6.94 3.81 1.88; P -1.39 2.39 1.84; P 5.42 1.40 1.88; P 4.26 8.77 1.87; P 1.23 8.70 1.92; P 1.33 2.38 1.85; P -2.56 6.37 1.84; P 3.94 3.82 1.88; P -0.05 6.13 1.85; P 5.46 6.39 1.89; P -2.76 9.35 1.87; P 2.63 6.15 1.92"}}, {"copies": 14, "per_nm²": 13.8, "each_further_copy_eV": {"rev-vdW-DF2": -0.07, "r²SCAN+rVV10": 0.05, "optB88-vdW": 0.23, "RPBE": 0.47, "range": "0.54 eV, 263% of their mean size (0.30 eV without RPBE)", "signs": "differ"}, "mean_of_all_copies_eV": {"rev-vdW-DF2": -1.48, "r²SCAN+rVV10": -1.49, "optB88-vdW": -1.33, "RPBE": -0.96}, "in_rev-vdW-DF2": {"copies_by_their_bonds": {"P to 3 Ru": 14}, "bonds_to_the_slab_Å": {"P–Ru": "2.31 to 2.40"}, "to_the_nearest_other_copy_Å": "2.56 to 2.92", "contacts_of_bonding_length_between_copies": {"P–P": 24}, "mean_bader_charge_e": 0.01, "work_function_eV": 5.31, "largest_move_of_a_slab_atom_Å": 0.24, "the_last_copy's_wavenumbers_cm-1": "211 230 328", "structure_Å": "P 4.21 8.60 1.90; P -1.33 3.92 1.89; P 8.13 1.54 1.89; P -2.71 9.39 1.81; P 4.00 3.79 1.90; P 5.49 6.38 1.90; P 6.76 3.92 1.89; P 5.24 1.45 1.86; P -2.70 6.47 1.86; P 1.21 8.60 1.90; P -0.06 6.39 1.90; P 2.71 6.26 1.98; P 1.43 3.80 1.90; P 0.18 1.46 1.86"}}, {"copies": 16, "per_nm²": 15.7, "each_further_copy_eV": {"rev-vdW-DF2": 0.26, "r²SCAN+rVV10": 0.4, "optB88-vdW": 0.61, "RPBE": 0.74, "range": "0.48 eV, 96% of their mean size (0.35 eV without RPBE)", "signs": "agree"}, "mean_of_all_copies_eV": {"rev-vdW-DF2": -1.26, "r²SCAN+rVV10": -1.25, "optB88-vdW": -1.09, "RPBE": -0.74}, "in_rev-vdW-DF2": {"copies_by_their_bonds": {"P to 3 Ru": 16}, "bonds_to_the_slab_Å": {"P–Ru": "2.37"}, "to_the_nearest_other_copy_Å": "2.71", "contacts_of_bonding_length_between_copies": {"P–P": 48}, "mean_bader_charge_e": 0.02, "work_function_eV": 5.22, "largest_move_of_a_slab_atom_Å": 0.13, "the_last_copy's_wavenumbers_cm-1": "228 230 304", "structure_Å": "P 6.78 3.91 1.91; P 5.42 1.56 1.91; P -1.36 3.91 1.91; P 4.07 3.91 1.91; P 0.00 1.56 1.91; P 1.35 3.91 1.91; P -1.36 8.61 1.91; P -2.71 6.26 1.91; P 8.13 1.56 1.91; P -4.07 8.61 1.91; P 4.07 8.61 1.91; P 1.35 8.61 1.91; P 5.42 6.26 1.91; P 0.00 6.26 1.91; P 2.71 1.57 1.91; P 2.71 6.26 1.91"}}, {"copies": 17, "per_nm²": 16.7, "each_further_copy_eV": {"rev-vdW-DF2": 1.9, "r²SCAN+rVV10": 1.88, "optB88-vdW": 1.82, "RPBE": 2.13, "range": "0.31 eV, 16% of their mean size (0.08 eV without RPBE)", "signs": "agree"}, "mean_of_all_copies_eV": {"rev-vdW-DF2": -1.08, "r²SCAN+rVV10": -1.07, "optB88-vdW": -0.92, "RPBE": -0.57}, "in_rev-vdW-DF2": {"copies_by_their_bonds": {"P to 3 Ru": 15, "P to 1 Ru": 1, "no bond to the slab": 1}, "bonds_to_the_slab_Å": {"P–Ru": "2.28 to 2.63"}, "to_the_nearest_other_copy_Å": "2.19 to 2.68", "contacts_of_bonding_length_between_copies": {"P–P": 39}, "mean_bader_charge_e": 0.0, "work_function_eV": 4.86, "largest_move_of_a_slab_atom_Å": 0.26, "the_last_copy_is_bonded": "P to 3 Ru", "the_last_copy's_wavenumbers_cm-1": "208 244 298", "structure_Å": "P 4.07 3.88 1.92; P 0.00 6.27 1.93; P 1.55 8.62 1.87; P 4.95 8.40 2.68; P 8.15 1.39 1.87; P -0.07 2.86 3.19; P 6.80 3.87 1.94; P -0.22 1.13 1.87; P -2.71 6.31 1.96; P 5.45 1.56 1.90; P -3.80 8.65 2.01; P 2.70 1.53 1.96; P -1.54 4.02 1.92; P 1.53 3.99 1.94; P 5.38 6.17 1.92; P 2.71 6.44 1.87; P -1.25 8.58 1.93"}}, {"copies": 18, "per_nm²": 17.7, "each_further_copy_eV": {"rev-vdW-DF2": 1.37, "r²SCAN+rVV10": 1.36, "optB88-vdW": 1.01, "RPBE": 1.4, "range": "0.39 eV, 30% of their mean size (0.36 eV without RPBE)", "signs": "agree"}, "mean_of_all_copies_eV": {"rev-vdW-DF2": -0.94, "r²SCAN+rVV10": -0.93, "optB88-vdW": -0.81, "RPBE": -0.46}, "in_rev-vdW-DF2": {"copies_by_their_bonds": {"P to 3 Ru": 10, "P to 2 Ru": 5, "P to 1 Ru": 3}, "bonds_to_the_slab_Å": {"P–Ru": "2.31 to 2.95"}, "to_the_nearest_other_copy_Å": "2.21 to 2.38", "contacts_of_bonding_length_between_copies": {"P–P": 32}, "mean_bader_charge_e": -0.02, "work_function_eV": 4.73, "largest_move_of_a_slab_atom_Å": 0.58, "the_last_copy_is_bonded": "P to 2 Ru", "the_last_copy's_wavenumbers_cm-1": "181 272 314", "structure_Å": "P -4.24 8.95 2.04; P 4.13 4.37 2.11; P 8.11 1.31 1.86; P -0.13 6.18 1.91; P 4.43 8.01 2.25; P 1.71 3.78 2.01; P 2.15 8.73 2.94; P -0.64 4.07 2.78; P 2.07 6.30 2.30; P -0.49 1.54 2.15; P 2.57 1.56 1.88; P 5.47 6.10 1.83; P 5.70 -0.13 1.81; P -2.56 4.80 1.85; P -3.30 6.69 2.85; P 4.75 1.79 2.34; P 6.90 3.13 2.31; P -1.41 7.86 2.63"}}], "denser_layers": "The search stopped once further copies bound over 3.5 eV more weakly than a lone one on PET-MAD. Beyond 16 in the cell further copies bind over 3.5 eV more weakly than a lone one in rev-vdW-DF2, so those rows are forced packings. A real layer may saturate well before that.", "lower_structures": ["In rev-vdW-DF2, with 17 in the cell, a start in which a copy rose out of contact with the slab ended 0.86 eV a cell lower, so that layer is at best metastable.", "In rev-vdW-DF2, with 18 in the cell, a start in which a copy rose out of contact with the slab ended 0.51 eV a cell lower, so that layer is at best metastable."], "whether_the_methods_agree_on_further_copies": {"margin_eV": 0.05, "on_each_member's_sign": {"agree": 9, "disagree": 1}, "on_each_pair's_order": {"agree": 45, "disagree": 0}}, "run_times": ["a search for a fragment's layers with the learned potential PET-MAD (82 atoms): 974 s on 16 vCPUs (AMD EPYC).", "anneals by molecular dynamics, and relaxations with a learned potential, and not DFT, 10 runs (65 to 82 atoms): 75 to 107 s each on one shared H100.", "relaxations with a learned potential, and not DFT, 10 runs (65 to 82 atoms): 1 to 4 s each on one shared H100.", "rev-vdW-DF2 relaxation of a slab in our DFT code, 38 runs (64 to 82 atoms): 25 to 105 s each on 16 vCPUs (AMD EPYC).", "rev-vdW-DF2 single point on a slab in our DFT code, with a search for lower electronic states, 12 runs (64 to 82 atoms): 16 to 310 s each on 16 vCPUs (AMD EPYC).", "r²SCAN+rVV10 single point on a slab in our DFT code, with a search for lower electronic states, 11 runs (64 to 82 atoms): 103 to 144 s each on 16 vCPUs (AMD EPYC).", "optB88-vdW single point on a slab in our DFT code, with a search for lower electronic states, 11 runs (64 to 82 atoms): 30 to 45 s each on 16 vCPUs (AMD EPYC).", "RPBE single point on a slab in our DFT code, with a search for lower electronic states, 11 runs (64 to 82 atoms): 24 to 39 s each on 16 vCPUs (AMD EPYC).", "rev-vdW-DF2 force constants of an adsorbate by finite differences in our DFT code, 10 runs (65 to 82 atoms): 56 to 82 s each on 16 vCPUs (AMD EPYC)."]}